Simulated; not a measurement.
{"formula": "CuScTe2", "space_group": "C2/m", "property": "phonon spectrum", "method": {"name": "harmonic phonons by finite displacements in r²SCAN+rVV10", "program": "The DFT code for the forces and phonopy 4.13 for the interpolation, with our own scripts for the force constants and sums", "known_error": "In our tests of r²SCAN on insulators without moments, the highest optical frequency at Γ, without any longitudinal shift, was typically 1.3% from the measured one (91 crystals) and the entropy at 298 K 1.2% (62), with nine in ten within about 6 and 4%, but one soft polar mode was 30% too low."}, "notes": ["The force constants are from frozen waves at 6 distinct wavevectors, on a superlattice that is at least 8 Å across.", "The band gap in r²SCAN+rVV10 is too small for Born charges, so the LO–TO splitting is left out near Γ, and the top of each band of modes may be too low. So may the highest frequency, and any gap between the bands may be too wide or not be real.", "On a superlattice under 10 Å across the displacements may be off by 5% or more, since it has few of the long waves on which they rest.", "The sums over the modes are given whether or not the crystal survives to each temperature, and leave out anharmonicity and thermal expansion.", "An instability between the calculated wavevectors could be missed, as could a weak one to a uniform strain.", "The Debye temperature is that of a Debye spectrum with the same mean frequency, and can lie far from the usual one, which rests on the sound waves.", "The dispersion's lines are in the reciprocal axes of the conventional cell, and run from Γ up to the wave that doubles the primitive cell. A point with * is interpolated, which is least sure for the lowest branches, and can make a real mode imaginary. On a superlattice under 10 Å across, a low mode with * can be off by half or more, as one was in our test of HfVGe. Without the LO–TO splitting, its longitudinal modes may be too low at ζ = 0, and any interpolated point is less sure.", "Wavevectors q are in the reciprocal axes of the conventional cell.", "The values leave out spin–orbit coupling.", "The remaining notes are on the crystal's structure and ground state.", "The ground state's two gaps alone don't show whether spin–orbit coupling has inverted the bands.", "r²SCAN+rVV10 puts Cu's and Ag's filled d levels too high, so such a compound's gap is typically 0.6 to 1.1 eV too narrow, and can close.", "With spin–orbit coupling a gap in r²SCAN+rVV10 is usually too narrow, unless the bands are inverted, so it needn't be nearer the real one than the gap without."], "caution": "Some of these results are doubtful; see the notes after them.", "structure": {"cell": {"a": 15.099, "b": 4.141, "c": 7.174, "beta": 116.93}, "sites": [["Cu", "4i", 0.0642, 0, 0.4122], ["Sc", "4i", 0.2606, 0, 0.2764], ["Te", "4i", 0.1276, 0, 0.8107], ["Te", "4i", 0.3795, 0, 0.7236]], "relaxed_in": "r²SCAN+rVV10", "starting_structure": "a calculated one, made by putting other elements into a structure from the Materials Project or the Crystallography Open Database and relaxing it with the learned potential PET-OMat"}, "values": {"has_imaginary_modes": false, "highest_frequency_cm-1": 255, "optical_frequencies_at_gamma_cm-1": [52, 58, 73, 74, 77, 86, 103, 119, 124, 144, 149, 155, 156, 170, 171, 173, 176, 178, 182, 232, 237], "frequencies_at_zone_boundary_cm-1": {"q = (1, 0, 0)": [33, 36, 55, 66, 69, 73, 74, 74, 82, 102, 106, 132, 138, 147, 151, 155, 160, 170, 174, 178, 183, 184, 241, 255], "q = (0, 0, 1/2)": [38, 38, 45, 48, 69, 73, 74, 77, 81, 104, 128, 129, 136, 147, 149, 156, 165, 168, 180, 181, 204, 204, 219, 228], "q = (1, 0, 1/2)": [49, 51, 54, 58, 70, 72, 72, 79, 83, 101, 111, 125, 140, 145, 151, 154, 170, 172, 175, 180, 195, 196, 236, 237], "q = (1/2, 1/2, 1/2)": [50, 58, 61, 69, 69, 79, 89, 89, 90, 95, 123, 140, 144, 149, 152, 158, 169, 170, 175, 177, 180, 182, 230, 237], "q = (1/2, 1/2, 0)": [58, 59, 64, 73, 78, 79, 86, 89, 94, 100, 123, 141, 146, 146, 150, 155, 171, 174, 181, 181, 193, 199, 218, 218]}, "dispersion_cm-1": {"(ζ, 0, 0)": {"ζ = 0": [0, 0, 0, 52, 58, 73, 74, 77, 86, 103, 119, 124, 144, 149, 155, 156, 170, 171, 173, 176, 178, 182, 232, 237], "ζ = 1/4*": [11, 13, 25, 52, 61, 73, 73, 77, 85, 104, 116, 126, 143, 149, 155, 155, 169, 170, 174, 176, 179, 182, 233, 240], "ζ = 1/2*": [21, 24, 47, 54, 67, 71, 72, 76, 82, 104, 112, 130, 141, 148, 153, 155, 165, 170, 174, 177, 182, 183, 236, 246], "ζ = 3/4*": [30, 32, 55, 64, 69, 70, 74, 75, 81, 103, 108, 132, 139, 147, 152, 155, 161, 170, 174, 177, 183, 184, 239, 252], "ζ = 1": [33, 36, 55, 66, 69, 73, 74, 74, 82, 102, 106, 132, 138, 147, 151, 155, 160, 170, 174, 178, 183, 184, 241, 255]}, "(0, ζ, 0)": {"ζ = 0": [0, 0, 0, 52, 58, 73, 74, 77, 86, 103, 119, 124, 144, 149, 155, 156, 170, 171, 173, 176, 178, 182, 232, 237], "ζ = 1/4*": [38, 50, 64, 69, 75, 75, 81, 83, 85, 100, 117, 125, 138, 143, 153, 157, 171, 175, 178, 180, 196, 202, 216, 217], "ζ = 1/2*": [57, 60, 64, 72, 77, 80, 82, 90, 97, 98, 123, 142, 145, 146, 151, 155, 171, 175, 181, 182, 195, 197, 216, 220], "ζ = 3/4*": [50, 53, 55, 68, 71, 72, 76, 89, 94, 103, 121, 135, 139, 141, 150, 153, 173, 173, 179, 182, 197, 200, 221, 229], "ζ = 1": [33, 36, 55, 66, 69, 73, 74, 74, 82, 102, 106, 132, 138, 147, 151, 155, 160, 170, 174, 178, 183, 184, 241, 255]}, "(0, 0, ζ)": {"ζ = 0": [0, 0, 0, 52, 58, 73, 74, 77, 86, 103, 119, 124, 144, 149, 155, 156, 170, 171, 173, 176, 178, 182, 232, 237], "ζ = 1/8*": [12, 13, 23, 52, 58, 73, 75, 77, 81, 106, 120, 126, 143, 149, 155, 156, 169, 170, 174, 177, 179, 187, 231, 236], "ζ = 1/4*": [24, 25, 42, 51, 58, 72, 73, 77, 80, 105, 123, 130, 141, 148, 153, 155, 167, 169, 178, 178, 183, 197, 228, 233], "ζ = 3/8*": [33, 34, 47, 49, 65, 71, 73, 77, 81, 104, 125, 131, 138, 147, 150, 156, 165, 168, 180, 180, 193, 207, 221, 231], "ζ = 1/2": [38, 38, 45, 48, 69, 73, 74, 77, 81, 104, 128, 129, 136, 147, 149, 156, 165, 168, 180, 181, 204, 204, 219, 228]}}, "density_of_states": {"bin_width_cm-1": 20, "percent_of_modes": [0, 2, 9, 19, 9, 6, 8, 14, 14, 9, 4, 6, 0]}, "mean_frequency_cm-1": 129, "mean_frequency_by_element_cm-1": {"Cu": 119, "Sc": 176, "Te": 111}, "debye_temperature_of_the_mean_frequency_K": 248, "widest_gap_cm-1": 0, "zero_point_energy_meV_per_atom": 24.0, "vibrational_free_energy_meV_per_atom": {"50 K": 23, "100 K": 17, "200 K": -7, "298 K": -43, "600 K": -198, "1000 K": -463}, "vibrational_entropy_J_per_K_mol_atoms": {"50 K": 5.8, "100 K": 15.9, "200 K": 30.5, "298 K": 40.0, "600 K": 57.0, "1000 K": 69.7}, "isochoric_heat_capacity_J_per_K_mol_atoms": {"50 K": 10.3, "100 K": 18.5, "200 K": 23.0, "298 K": 24.0, "600 K": 24.7, "1000 K": 24.9}, "isochoric_specific_heat_at_298_K_J_per_g_K": 0.264, "mean_on_site_force_constant_N_per_m": {"Cu": 61, "Sc": 89, "Te": 110}, "rms_displacement_along_one_axis_at_298_K_Å": {"Cu": 0.123, "Sc": 0.104, "Te": 0.097}, "rms_displacement_along_one_axis_at_0_K_Å": {"Cu": 0.052, "Sc": 0.05, "Te": 0.039}, "rms_displacement_by_axis_at_298_K_Å": {"Cu": {"a": 0.132, "b": 0.123, "c": 0.121}, "Sc": {"a": 0.106, "b": 0.1, "c": 0.106}, "Te": {"a": 0.095, "b": 0.099, "c": 0.097}}}, "ground_state": {"method": "r²SCAN+rVV10", "program": "dft", "energy_above_hull_meV_per_atom": 14, "magnetic_order": "none"}, "notes_on_the_results": {"notes": ["With so small a gap the electrons are smeared by 0.15 eV, as a metal's are, which can put some of them across it.", "The zone's boundary is listed only where a wave doubles the cell. The softest mode there has 70% of its kinetic energy on Te, 16% on Cu and 15% on Sc, and moves the atoms mostly along c.", "The spectrum has no gap wider than 6 cm⁻¹.", "The remaining notes are on the crystal's structure and ground state.", "Another structure of this formula, one built by analogy with a form of AgScS₂, in space group R3m, lies 6 meV per atom below the crystal."]}, "run_times": {"this_property": ["r²SCAN+rVV10 single point, 65 runs: from 20 s (8 atoms, 480 k-points) to 2.4 min (16 atoms, 240 k-points) on 16 vCPUs (Intel Xeon), summing to 92 min.", "phonopy, phonon spectrum and thermal properties from given force constants (8 atoms): 1 s on 4 vCPUs (AMD EPYC).", "phonopy, phonon density of states from given force constants (8 atoms): 1 s on 4 vCPUs (AMD EPYC).", "phonopy, phonon dispersion from given force constants (8 atoms): 1 s on 4 vCPUs (AMD EPYC).", "Together these used 25 vCPU-hours."]}}